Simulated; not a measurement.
{"formula": "Ca6SnO8", "space_group": "Fm-3m", "property": "Raman spectrum", "method": {"name": "harmonic modes at Γ, from force constants, Born charges and Raman tensors by perturbation theory in r²SCAN, with Placzek's formula for a powder's areas at 532 nm and 300 K, off resonance", "program": "The DFT code, with our own scripts for the modes, their symmetries and their areas", "known_error": "In our tests on 40 insulators, half of 110 measured Raman lines were met within 1.4%, and nine in ten within 7%; the line of largest area was the one that is measured strongest in 8 of 10 crystals (whose spectra we took from memory), and no efficiency was set against a measured one."}, "notes": ["Strongest means of largest area. Widths aren't calculated, and a narrow line may stand taller.", "Only a few kinds of bond are examined in naming a mode's motion, so it may also stretch others.", "The values leave out spin–orbit coupling.", "The remaining notes are on the crystal's structure and ground state.", "The gap in r²SCAN is typically 20 to 30% too narrow, by our tests."], "structure": {"cell": {"a": 9.521}, "sites": [["Ca", "24d", 0, 0.25, 0.25], ["Sn", "4a", 0, 0, 0], ["O", "8c", 0.25, 0.25, 0.25], ["O", "24e", 0.2208, 0, 0]], "relaxed_in": "r²SCAN", "starting_structure": "a calculated one, made by putting other elements into a structure from the Materials Project or the Crystallography Open Database and relaxing it with the learned potential PET-OMat"}, "values": {"lines_allowed_by_symmetry": 4, "strongest_line_cm-1": 544, "strongest_line_percent_of_area": 79, "strongest_line_efficiency_1e-9_per_cm_per_sr": 60, "total_efficiency_1e-9_per_cm_per_sr": 76, "lines": [{"frequency_cm-1": 342, "symmetry": "T2g", "area_percent_of_strongest": 25, "kinetic_energy_and_motion": "O 100%"}, {"frequency_cm-1": 387, "symmetry": "Eg", "area_percent_of_strongest": 1, "kinetic_energy_and_motion": "O 100%; stretches Sn–O antisymmetrically"}, {"frequency_cm-1": 493, "symmetry": "T2g", "area_percent_of_strongest": "<1", "kinetic_energy_and_motion": "O 100%; bends SnO₆ groups"}, {"frequency_cm-1": 544, "symmetry": "A1g", "area_percent_of_strongest": 100, "kinetic_energy_and_motion": "O 100%; stretches Sn–O symmetrically"}], "optical_modes_by_where_symmetry_allows_them": {"Raman": "A1g + Eg + 2T2g", "infrared": "6T1u", "neither Raman nor infrared": "A2u + Eu + T1g + 3T2u"}, "mean_electronic_permittivity": 3.35}, "ground_state": {"method": "r²SCAN", "program": "dft", "energy_above_hull_meV_per_atom": 14, "magnetic_order": "none"}, "notes_on_the_results": {"notes": ["In the vibration at 544 cm⁻¹, with the largest move of an atom taken as 0.1 Å, the first-order changes of length include +0.10 Å for Sn–O (2.10 Å long).", "For the three strongest lines, the sites with at least 15% of the kinetic energy are: O2 (100%) in the A1g line at 544 cm⁻¹; O1 (70%) and O2 (30%) in the T2g line at 342 cm⁻¹; O2 (100%) in the Eg line at 387 cm⁻¹. An element's sites are numbered in the structure's order.", "A separate calculation of its harmonic spectrum, by frozen waves, found no imaginary mode at its own wavevectors."]}, "run_times": {"this_property": ["r²SCAN DFPT Γ-point phonons, permittivity and Born charges with their ground state (15 atoms, 4×4×4 k-mesh, further k-points of its own for the field's response): 35 s on 16 vCPUs (Intel Xeon).", "r²SCAN DFPT Raman tensors and χ⁽²⁾ with their ground state (15 atoms, 3×3×3 k-mesh, further k-points of its own for the field's response): 28 s on 16 vCPUs (Intel Xeon).", "Together these used 17 vCPU-minutes."]}}